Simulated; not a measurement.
{"formula": "Ba3Sc2TeO9", "space_group": "P6_3mc", "property": "large polarons", "method": {"name": "r²SCAN, by Fröhlich's model and Feynman's solution of it, from the band masses, the Born charges and the vibrations at Γ", "program": "dft", "known_error": "In our tests on six simple semiconductors and halides, the electrons' coupling lay within 20% of the value that follows from measurements in five (listed by Devreese, arXiv:cond-mat/0004497) and was half of it in CuCl (whose measured phonon we took from memory), and holes, edges of d or f bands and compounds of Pb, Bi or Po weren't tested."}, "notes": ["Spin–orbit coupling is left out. Where an edge is made of the levels of Te, other than s levels, it can change that carrier's mass severalfold, and the other values change with the mass.", "Masses are in electron masses, at the polar phonons' energy from each band edge, and α is the Fröhlich coupling. The model leaves out short-range forces, which can trap a carrier whatever its α.", "The remaining notes are on the crystal's structure and ground state.", "The gap in r²SCAN is typically 20 to 30% too narrow, by our tests."], "values": {"electron_frohlich_coupling": 3.43, "electron_polaron_binding_meV": 192, "electron_polaron_mass_m_e": 2.2, "hole_frohlich_coupling": 4.62, "hole_polaron_binding_meV": 263, "hole_polaron_mass_m_e": 7.9, "mean_longitudinal_polar_phonon_meV": 53}, "structure": {"cell": {"a": 5.89, "c": 14.598}, "sites": [["Ba", "2a", 0, 0, 0], ["Ba", "2b", "1/3", "2/3", 0.1515], ["Ba", "2b", "1/3", "2/3", 0.836], ["Sc", "2a", 0, 0, 0.2405], ["Sc", "2b", "1/3", "2/3", 0.5986], ["Te", "2b", "1/3", "2/3", 0.4018], ["O", "6c", 0.1631, 0.8369, 0.6629], ["O", "6c", 0.1765, 0.8235, 0.3286], ["O", "6c", 0.4838, 0.5162, 0.4839]], "relaxed_in": "r²SCAN", "starting_structure": "a guess, made by putting other elements into another crystal's structure, and relaxing or resizing it with learned potentials"}, "ground_state": {"method": "r²SCAN", "program": "dft", "energy_above_hull_meV_per_atom": 0, "magnetic_order": "none"}, "notes_on_the_results": {"notes": ["ε∞ is 3.97 and ε₀ is 23.5, and 1/ε∞ − 1/ε₀, as a mean over directions, is 0.209. The longitudinal polar modes that screen most lie between 20 and 91 meV. One mean stands for them only roughly.", "Electrons, at Γ: the conductivity mass is 1.0, and α uses ⟨√m⟩² = 0.96. Summed over the polar modes, α is 3.43, and with a mean phonon of 53 meV the length √(ħ/2mω) is 8.6 Å. The polaron is bound by 192 meV, and its mass is 2.2.", "Holes, at Γ: the conductivity mass is 2.2, and α uses ⟨√m⟩² = 1.7. Summed over the polar modes, α is 4.62, and with a mean phonon of 53 meV the length √(ħ/2mω) is 6.4 Å. The polaron is bound by 263 meV, and its mass is 7.9. By direction and band, the masses run from about 1.2 to 3.7 or more, so one mass stands for them only roughly. The band is no ellipsoid, and by a rough estimate its warping could change the polaron's mass by a tenth to a fifth.", "Each band within 0.12 eV of an edge is calculated out to 0.4 Å⁻¹ from it, and interpolated smoothly between the calculated directions. The conductivity mass is from the carriers' mean squared speed in those bands, by Boltzmann's weights. Their kT is set to two fifths of the phonons' energy, so that a parabolic band's current would be carried at that energy.", "For the coupling and the range of masses, a band is taken as a parabola in each direction, which understates α and the polaron's mass where it flattens further out. Where it doesn't reach the phonons' energy, the parabola is fitted where it comes nearest to that, and is rough. In the coupling, a split-off band counts by its Boltzmann factor at 300 K, or is left out if it's over 0.04 eV away and flat in some direction. A polaron's mass is the conductivity mass times the factor that Feynman's whole solution gives for the ellipsoid that best fits its band."]}, "run_times": {"this_property": ["r²SCAN DFPT Γ-point phonons, permittivity and Born charges with their ground state (30 atoms, 32 k-points, further k-points of its own for the field's response): 1.8 min on 16 vCPUs (AMD EPYC).", "r²SCAN single point with band energies (30 atoms, 32 k-points, bands at 42 k-points): 30 s on 16 vCPUs (AMD EPYC).", "Together these used 36 vCPU-minutes."]}}